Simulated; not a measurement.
{"formula": "ZnGeO3", "space_group": "Pnma", "property": "vacancy", "of": {"defect": "Ge vacancy", "charge": 0}, "method": {"name": "r²SCAN supercell, relaxed in a fixed cell", "program": "dft", "known_error": "In 25 pure metals the vacancy's energy was 0.3 eV from the measured one on average and up to 1.1 eV off, and five vacancies other than O's in compounds with a gap were 0.2 to 1.1 eV too low; no alloy or metallic compound was checked, and of magnetic compounds only two oxides, whose O vacancies were 0.3 and 0.9 eV too high."}, "notes": ["It is in a supercell of 80 atoms that repeats every 10.0 Å.", "In the compound the chemical potential of Ge is at most its element's, and wherever it is lower, the vacancy costs less by as much.", "Only the neutral defect was calculated, though in a crystal with a gap a charged one may cost less.", "The remaining notes are on the crystal's structure and ground state.", "The gap in r²SCAN is typically 20 to 30% too narrow, by our tests."], "caution": "Some of these results are doubtful; see the notes after them.", "values": {"formation_energy_with_its_atom_put_in_its_element_eV": 9.63, "element_as": "Ge (space group Fd-3m)", "change_of_net_moment_muB": 0.0}, "structure": {"cell": {"a": 5.073, "b": 7.314, "c": 4.992}, "sites": [["Zn", "4c", 0.0393, 0.25, 0.4951], ["Ge", "4a", 0, 0, 0], ["O", "4c", 0.4419, 0.25, 0.6142], ["O", "8d", 0.191, 0.5608, 0.6849]], "relaxed_in": "r²SCAN", "starting_structure": "a calculated one from the Materials Cloud three-dimensional crystals database, as copied in the data set Massive Atomic Diversity"}, "ground_state": {"method": "r²SCAN", "program": "dft", "energy_above_hull_meV_per_atom": 100, "magnetic_order": "none"}, "notes_on_the_results": {"notes": ["With no atom moved, it would take 13.36 eV in a run without spin, and perhaps far less with spin.", "Relaxing moves the nearest atoms: 6 O by between 0.79 Å inwards and 0.22 Å outwards. That counts only the distance from the site, and the whole move is up to 1.51 Å. The distances that shorten by 0.4 Å or more, to under 3.6 Å, are 2 O–Zn from 2.53 to 2.01 Å, 2 O–O from 2.63 to 1.46 Å, 1 Zn–Zn from 3.68 to 3.15 Å, 1 O–Zn from 4.43 to 3.03 Å, 1 Ge–O from 4.22 to 3.03 Å, 1 Ge–O from 3.48 to 3.05 Å and 8 more, which may include new bonds. One further Zn atom moves by 0.8 Å.", "The crystal's gap in r²SCAN is 2.76 eV, and the vacancy leaves 4.0 electrons in it, about 0.4 eV above the valence band. Further filled levels lie up to about 0.2 eV above the valence band.", "A learned potential (PET-OMat) gave DFT its first guess. It also pushed the atoms around this vacancy to look for other minima, and the lowest that it reached in that way led DFT to the form that counts. Such a search can miss a still lower one. Nine further starting structures for DFT had a new bond or two between the vacancy's anions, or one anion moved into the empty site. Those gave no clearly lower form. Also relaxed: the same site from a starting structure with an anion in the empty site, 0.06 eV higher (its largest move is O's 1.63 Å, its shortest new contact is O–O at 1.43 Å and its highest filled level lies about 0.5 eV above the valence band); the same site from a starting structure with bonded anions, 0.09 eV higher (its largest move is O's 1.74 Å, its shortest new contact is O–O at 1.44 Å and its highest filled level lies about 0.5 eV above the valence band); the same site from a starting structure with bonded anions, 0.16 eV higher (its largest move is O's 1.48 Å, its shortest new contact is O–O at 1.45 Å and its highest filled level lies about 0.4 eV above the valence band); the same site from its first guess, 0.90 eV higher; the same site from a starting structure with bonded anions, 0.92 eV higher; the same site from a starting structure with bonded anions, 1.15 eV higher.", "The remaining notes are on the crystal's structure and ground state.", "Another structure of this formula, one from the Materials Project in space group R-3, lies 84 meV per atom below the crystal."]}, "run_times": {"this_property": ["The learned potential PET-OMat, relaxations of a supercell with a vacancy (79 atoms, 1 defect position): 60 s on 16 vCPUs (Intel Xeon).", "r²SCAN relaxation in a fixed cell, 15 runs (2×2×2 k-mesh): from 27 s (79 atoms, 6 steps) to 85 s (79 atoms, 16 steps) on 16 vCPUs (AMD EPYC), summing to 12 min.", "r²SCAN single point, 33 runs: from 17 s (79 atoms, 2×2×2 k-mesh) to 53 s (79 atoms, 2×2×2 k-mesh, spin-polarised) on 16 vCPUs (AMD EPYC), summing to 19 min.", "r²SCAN single point, 2 runs (20 atoms): 8 s (32 k-points) and 13 s (108 k-points) on 4 vCPUs (AMD EPYC).", "Together these used 8.6 vCPU-hours.", "Its runs, timed or not, include those on the perfect crystal, but not any shared ones behind its element's energy."]}}